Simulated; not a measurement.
{"formula": "SiSb", "space_group": "C2/m", "property": "electric field gradients and quadrupole couplings", "method": {"name": "r²SCAN+rVV10", "program": "dft", "known_error": "In our tests on 74 crystals, 83 quadrupole couplings of various elements lay typically 10% from the measured ones, and within 25% four times in five, though small ones can be far off."}, "notes": ["The gradients are for atoms at rest. Vzz is the tensor's principal value of largest size. A coupling is the size of eQVzz/h, for the isotope's tabulated quadrupole moment Q (Stone, IAEA, INDC(NDS)-0833, 2021). A site's number counts its element's sites in the structure's order.", "Spin–orbit coupling is left out, which can move the gradients at and beside Sb. In our tests it moved some heavy elements' by next to nothing, and Bi's in Bi₂Se₃ by over half.", "The remaining notes are on the crystal's structure and ground state.", "Without spin–orbit coupling, a narrow gap in r²SCAN+rVV10 of a compound of Sb, Te, Hg or Tl can be too wide as well as too narrow."], "values": {"sites": {"Si1": {"Vzz_1e21_V_per_m2": -2.32, "asymmetry": 0.22}, "Si2": {"Vzz_1e21_V_per_m2": -1.66, "asymmetry": 0.05}, "Si3": {"Vzz_1e21_V_per_m2": -1.73, "asymmetry": 0.03}, "Sb1": {"Vzz_1e21_V_per_m2": -15.6, "asymmetry": 0.09, "Vzz_axis": "along a", "isotope": "121Sb", "quadrupole_coupling_size_MHz": 205, "highest_NQR_line_MHz": 61.4}, "Sb2": {"Vzz_1e21_V_per_m2": -17.4, "asymmetry": 0.1, "Vzz_axis": "at 59° to its shortest bond (to Si)", "isotope": "121Sb", "quadrupole_coupling_size_MHz": 228, "highest_NQR_line_MHz": 68.4}, "Sb3": {"Vzz_1e21_V_per_m2": -14.6, "asymmetry": 0.08, "Vzz_axis": "at 52° to its shortest bond (to Si)", "isotope": "121Sb", "quadrupole_coupling_size_MHz": 191, "highest_NQR_line_MHz": 57.3}}}, "structure": {"cell": {"a": 16.973, "b": 4.007, "c": 10.246, "beta": 105.28}, "sites": [["Si", "4i", 0.0622, 0, 0.0832], ["Si", "4i", 0.2675, 0, 0.7067], ["Si", "4i", 0.3685, 0, 0.5909], ["Sb", "4i", 0.0334, 0, 0.3224], ["Sb", "4i", 0.3335, 0, 0.3285], ["Sb", "4i", 0.3489, 0, 0.9593]], "relaxed_in": "r²SCAN+rVV10", "starting_structure": "a guess, made by putting other elements into a known structure and scaling its cell"}, "ground_state": {"method": "r²SCAN+rVV10", "program": "dft", "energy_above_hull_meV_per_atom": 105, "magnetic_order": "none"}, "notes_on_the_results": {"notes": ["By Löwdin's projections, Sb1's p orbital along the axis of Vzz holds 1.26 electrons, and the two across it 1.00 each on average; Sb2's p orbital along the axis of Vzz holds 1.26 electrons, and the two across it 0.98 each on average; Sb3's p orbital along the axis of Vzz holds 1.25 electrons, and the two across it 1.00 each on average. These counts move charge from anions to cations, so they compare only between sites with like neighbours, and to about 0.03 electron. In our tests such counts followed large changes of a gradient, but not always those of about 10%."]}, "run_times": {"this_property": ["r²SCAN+rVV10 single point with electric field gradients (12 atoms, 120 k-points): 12 s on 16 vCPUs (AMD EPYC).", "r²SCAN+rVV10 single point (12 atoms, 120 k-points): 17 s on 16 vCPUs (AMD EPYC).", "Together these used 7.7 vCPU-minutes."]}}